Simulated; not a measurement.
{"material": "amorphous SiO₂/largely crystalline HfO₂ with an oxide layer of 75% Zr and 25% Dy", "family": "dipole layers between amorphous silica and largely crystalline hafnia", "design": {"dopant": "Dy", "codopant": "Zr", "share": 75}, "added_cations_1e14_per_cm2": {"Dy": 1.81, "Zr": 5.44}, "method": "Learned potentials made this structure. NEP89 quenched the two films, and PET-MAD relaxed them, and then, with every mass set to 25 u, melted the middle of the stack at 5000 K, held it at 3200 K for 4.5 ps, cooled it to 1400 K in 9 ps and then to 100 K, and relaxed it. r²SCAN in our DFT code at 500 eV (PAW, Γ point, dipole correction) then relaxed it for up to 12 steps, towards 0.12 eV/Å. Atoms tagged 0 stayed where the potentials put them, and those tagged 2 moved as one body. The undoped stacks' and crystalline oxides' values were calculated beforehand in our DFT code, with the same PAW files. A threshold shift is the vacuum step of a blank, which is the same stack with a layer of HfO₂, less this stack's. The learned potential is poor for open 4f shells, so it melted Y in place of Dy, and only the DFT relaxation tells the two apart. There Dy is trivalent, with its 4f electrons held in the core, so their levels are left out of the gap.", "check_against_measurements": "This method missed its check: for six elements, differences between mean shifts were 0.32 V off, where 0.25 was allowed and predicting no change gives 0.44. That supports a large change's direction, and not its size. The other quantities are unchecked. Measured with Dy alone, in other stacks: about −0.25 V from a 1 nm cap, of which an unknown share reached the interface (Van Elshocht et al., Journal of Vacuum Science and Technology B 27, 209, 2009). No measured shift was compared for Zr.", "limits": "There is no silicon channel, gate metal or fixed charge, and the layer was put at the interface by hand. The potentials have no explicit long-range electrostatics. PET-MAD's energies favour large dipoles more than r²SCAN's do, so it probably exaggerates differences between layers. The slab's free faces can set its gap. The melt's height is fixed by an assumed volume for each oxide, which the added thickness mostly repeats.", "note": "This is one small glass. Its step scatters from glass to glass by 0.6 to 1.2 V, depending on the layer, so only the mean of many is a prediction. A state's shares are as our DFT code divides it among the atoms, and another division would give other shares.", "caution": "Some of these results are doubtful; see the notes after them.", "zero_of_the_shifts": "The blank only adds HfO₂ to HfO₂, which should shift nothing, yet its vacuum step lies 0.26 ± 0.05 V from that of the stack with no layer, for an unknown cause. So the zero of these shifts is unsure by about that much, and those from the blank were mostly more negative than the measured ones. This layer's mean shift is negative from the blank and positive from the stack with no layer, so the calculation doesn't show which way it moves a threshold.", "threshold_shift_of_all_cells_V": {"mean": -0.199, "standard_error": 0.063, "cells": 128, "mean_from_the_stack_with_no_layer": 0.065}, "r2SCAN": {"vacuum_step_hafnia_less_silica_eV": -1.624, "slab_gap_eV": 4.24, "highest_filled_state_shares": {"O": 0.96, "Si": 0.02, "Hf": 0.0, "Dy": 0.01, "Zr": 0.02}, "lowest_empty_state_shares": {"O": 0.36, "Si": 0.0, "Hf": 0.46, "Dy": 0.0, "Zr": 0.17}, "threshold_shift_V": -0.272, "largest_force_left_eV_per_angstrom": 0.11, "dopants": {"Dy": {"effective_coordination_number": 4.71, "oxygen_bond_angstrom": 2.208, "share_of_its_oxygens_on_Si": 0.5, "share_of_its_oxygens_on_Hf": 0.38}, "Zr": {"effective_coordination_number": 5.17, "oxygen_bond_angstrom": 2.075, "share_of_its_oxygens_on_Si": 0.42, "share_of_its_oxygens_on_Hf": 0.54}}, "Si_O_Si_bridges": 40, "oxygens_on_one_Si": 16, "O_O_bonds": 0}, "structure_from_the_learned_potentials": {"cell_angstrom": [10.5, 10.5, 29.0], "elements": "O O O O Si Si O Si Si Si Si O O Si O O O O Si O O O Si O O O Si Si O Si Si Si Si O O O O Si O O O Si O Si O O O O Si O O O O O O Si Si O Si O O O O O Si O O O O Si O O Hf O O O O O O O O O O O O O O Hf O Hf O Hf O O Hf O O O O O Hf Hf O Hf O O O O O Hf O Hf Hf Hf O Hf O Hf O Hf O O O O O O Hf Hf Hf O Hf O O O Hf Hf Hf O O O O Hf Hf O O O O O Dy Dy O O Zr O O O O O Zr O Zr Zr O Zr Zr O O", "tags": "11100110101111110100100100100100010101110111101110000011010011101010010111211112112221122211221212112121222222211222121212121112221211212112111211111111111111111111111", "positions_angstrom": [[1.65, 2.945, 9.976], [0.806, 1.635, 16.4], [0.069, 5.282, 13.844], [1.158, 9.436, 7.266], [10.282, 9.322, 8.072], [9.955, 9.74, 13.762], [6.649, 0.342, 12.556], [3.871, 9.848, 6.58], [2.284, 2.739, 13.704], [7.702, 5.45, 6.532], [3.943, 0.184, 9.459], [4.481, 6.838, 11.077], [1.303, 5.285, 11.292], [10.313, 1.928, 15.168], [1.686, 7.2, 13.219], [9.778, 6.868, 12.078], [6.388, 6.367, 6.333], [0.097, 1.155, 10.977], [8.786, 3.986, 8.925], [4.925, 8.612, 6.41], [10.23, 4.593, 9.281], [4.45, 1.598, 8.902], [5.206, 7.167, 7.094], [8.012, 10.487, 10.314], [5.641, 7.363, 8.658], [8.546, 9.056, 5.492], [0.649, 6.147, 12.537], [4.771, 2.083, 7.389], [7.656, 3.997, 5.798], [1.235, 4.51, 9.847], [1.164, 9.407, 5.654], [3.706, 4.853, 7.989], [9.131, 0.048, 5.896], [4.81, 4.939, 9.162], [3.899, 6.18, 7.053], [8.012, 3.442, 10.214], [9.299, 10.493, 7.525], [2.242, 8.576, 13.918], [5.777, 3.316, 11.655], [9.04, 8.573, 14.425], [9.624, 7.906, 7.612], [9.591, 10.369, 10.764], [0.154, 6.811, 17.467], [7.071, 4.193, 11.328], [5.189, 10.321, 10.475], [0.422, 7.996, 5.246], [2.602, 0.422, 10.341], [6.751, 5.674, 10.67], [5.438, 6.259, 9.908], [3.931, 3.467, 7.157], [6.352, 2.299, 7.256], [4.395, 0.877, 6.346], [0.125, 0.099, 5.189], [2.744, 9.601, 5.396], [9.364, 3.168, 15.549], [1.645, 1.626, 10.866], [9.46, 7.758, 5.976], [9.466, 9.762, 12.238], [7.792, 2.586, 6.603], [8.871, 6.288, 5.756], [1.049, 9.693, 13.804], [8.0, 4.475, 12.626], [6.618, 8.464, 11.602], [8.246, 1.367, 5.613], [6.697, 9.996, 11.182], [8.867, 2.793, 7.814], [2.512, 2.092, 12.204], [2.251, 5.004, 8.688], [7.91, 5.144, 8.137], [3.278, 5.165, 15.063], [3.472, 9.816, 8.168], [10.37, 9.448, 9.672], [4.273, 4.034, 19.71], [5.648, 6.742, 17.337], [1.474, 9.199, 23.808], [7.589, 9.317, 16.707], [4.396, 4.274, 15.822], [5.894, 8.544, 19.568], [1.704, 0.302, 18.682], [6.716, 5.701, 23.811], [0.086, 9.348, 16.616], [4.009, 9.445, 17.638], [1.788, 7.449, 21.992], [9.532, 9.204, 23.759], [9.528, 5.708, 23.766], [8.775, 0.622, 18.463], [0.378, 5.659, 19.869], [5.569, 0.451, 23.38], [4.319, 3.958, 21.798], [8.161, 5.704, 22.289], [6.048, 0.695, 19.148], [4.29, 7.467, 19.625], [4.318, 0.451, 21.793], [7.044, 3.953, 21.995], [9.148, 8.032, 16.437], [7.043, 0.452, 21.995], [3.033, 5.705, 20.116], [4.274, 5.711, 23.756], [8.308, 5.657, 20.137], [5.528, 5.744, 19.874], [5.572, 3.953, 23.383], [10.242, 0.236, 19.751], [7.042, 7.453, 21.998], [6.905, 5.639, 18.471], [1.792, 0.451, 21.991], [9.571, 0.453, 21.805], [9.53, 2.202, 23.76], [6.717, 9.203, 23.811], [1.789, 3.955, 21.986], [2.906, 9.2, 22.275], [4.275, 9.204, 23.748], [4.038, 0.332, 19.275], [4.792, 2.375, 16.017], [0.326, 0.451, 23.386], [9.57, 3.955, 21.806], [5.568, 7.452, 23.384], [5.794, 3.644, 18.435], [0.327, 3.952, 23.387], [0.371, 2.226, 19.661], [0.324, 7.45, 23.39], [3.221, 9.154, 20.171], [1.473, 5.698, 23.809], [8.612, 9.201, 20.186], [1.473, 2.205, 23.802], [3.323, 1.917, 14.601], [3.343, 2.172, 20.087], [7.305, 2.228, 18.388], [2.909, 5.702, 22.278], [8.159, 9.203, 22.287], [4.276, 2.203, 23.747], [9.657, 3.94, 19.645], [6.717, 2.202, 23.807], [0.482, 8.803, 19.351], [8.249, 2.488, 20.204], [8.161, 2.202, 22.286], [9.676, 7.301, 19.694], [2.908, 2.204, 22.273], [6.62, 1.542, 16.665], [0.396, 4.044, 17.804], [9.571, 7.45, 21.805], [2.897, 7.248, 18.023], [1.721, 5.635, 18.326], [7.285, 9.554, 18.673], [4.318, 7.451, 21.795], [2.922, 4.019, 18.232], [5.576, 8.998, 14.838], [0.731, 2.473, 13.947], [1.932, 5.321, 16.029], [7.058, 0.135, 14.874], [4.904, 1.663, 12.531], [8.776, 6.165, 15.572], [3.984, 6.574, 14.673], [1.744, 2.293, 18.037], [6.548, 6.671, 13.656], [5.82, 1.846, 14.404], [3.547, 9.011, 13.098], [8.197, 7.418, 18.268], [3.69, 1.576, 17.537], [4.573, 8.013, 16.158], [8.279, 4.079, 18.08], [8.412, 6.213, 13.426], [5.138, 7.698, 12.77], [9.444, 0.639, 14.559], [1.762, 9.0, 17.576], [10.321, 4.91, 15.858], [2.732, 4.306, 13.754], [2.521, 8.538, 15.561]]}, "structure_after_r2SCAN": {"cell_angstrom": [10.5, 10.5, 29.0], "elements": "O O O O Si Si O Si Si Si Si O O Si O O O O Si O O O Si O O O Si Si O Si Si Si Si O O O O Si O O O Si O Si O O O O Si O O O O O O Si Si O Si O O O O O Si O O O O Si O O Hf O O O O O O O O O O O O O O Hf O Hf O Hf O O Hf O O O O O Hf Hf O Hf O O O O O Hf O Hf Hf Hf O Hf O Hf O Hf O O O O O O Hf Hf Hf O Hf O O O Hf Hf Hf O O O O Hf Hf O O O O O Dy Dy O O Zr O O O O O Zr O Zr Zr O Zr Zr O O", "tags": "11100110101111110100100100100100010101110111101110000011010011101010010111211112112221122211221212112121222222211222121212121112221211212112111211111111111111111111111", "positions_angstrom": [[1.632, 2.893, 9.926], [0.848, 1.3, 16.358], [-0.027, 5.143, 13.858], [1.158, 9.436, 7.266], [10.282, 9.322, 8.072], [9.915, 9.553, 13.691], [6.622, 0.286, 12.476], [3.871, 9.848, 6.58], [2.225, 2.63, 13.699], [7.702, 5.45, 6.532], [3.928, 0.185, 9.441], [4.45, 6.79, 11.023], [1.299, 5.162, 11.32], [10.316, 1.681, 15.186], [1.624, 7.045, 13.267], [9.744, 6.702, 12.046], [6.388, 6.367, 6.333], [0.06, 1.121, 10.981], [8.786, 3.986, 8.925], [4.925, 8.612, 6.41], [10.232, 4.579, 9.284], [4.45, 1.598, 8.902], [5.206, 7.167, 7.094], [8.001, 10.481, 10.247], [5.641, 7.363, 8.658], [8.546, 9.056, 5.492], [0.601, 5.994, 12.56], [4.771, 2.083, 7.389], [7.656, 3.997, 5.798], [1.238, 4.469, 9.836], [1.164, 9.407, 5.654], [3.706, 4.853, 7.989], [9.131, 0.048, 5.896], [4.84, 4.914, 9.13], [3.899, 6.18, 7.053], [8.009, 3.412, 10.198], [9.299, 10.493, 7.525], [2.221, 8.46, 13.826], [5.702, 3.255, 11.537], [9.009, 8.352, 14.304], [9.624, 7.906, 7.612], [9.564, 10.337, 10.735], [-0.102, 6.359, 17.383], [7.016, 4.123, 11.283], [5.163, 10.294, 10.45], [0.422, 7.996, 5.246], [2.585, 0.406, 10.318], [6.739, 5.636, 10.678], [5.444, 6.235, 9.88], [3.931, 3.467, 7.157], [6.352, 2.299, 7.256], [4.395, 0.877, 6.346], [0.125, 0.099, 5.189], [2.744, 9.601, 5.396], [9.326, 2.862, 15.638], [1.604, 1.588, 10.837], [9.46, 7.758, 5.976], [9.392, 9.683, 12.187], [7.792, 2.586, 6.603], [8.871, 6.288, 5.756], [1.007, 9.546, 13.695], [7.886, 4.338, 12.632], [6.635, 8.417, 11.472], [8.246, 1.367, 5.613], [6.692, 9.961, 11.094], [8.867, 2.793, 7.814], [2.443, 2.018, 12.193], [2.251, 5.004, 8.688], [7.91, 5.144, 8.137], [3.221, 5.037, 15.017], [3.472, 9.816, 8.168], [10.374, 9.424, 9.672], [4.355, 3.832, 19.519], [5.508, 6.734, 17.493], [1.522, 8.966, 23.604], [7.485, 9.103, 16.554], [4.378, 4.161, 15.736], [5.737, 8.735, 19.57], [1.731, 0.094, 18.607], [6.764, 5.468, 23.606], [0.09, 8.946, 16.487], [4.099, 9.237, 17.541], [1.836, 7.216, 21.787], [9.579, 8.971, 23.554], [9.576, 5.476, 23.561], [8.815, 0.406, 18.243], [0.44, 5.441, 19.751], [5.616, 0.219, 23.175], [4.366, 3.726, 21.594], [8.208, 5.472, 22.084], [6.157, 0.655, 18.976], [4.369, 7.294, 19.356], [4.366, 0.219, 21.588], [7.092, 3.721, 21.791], [9.037, 7.796, 16.307], [7.091, 0.22, 21.79], [3.121, 5.506, 19.89], [4.322, 5.478, 23.552], [8.348, 5.432, 19.944], [5.622, 5.551, 19.774], [5.62, 3.72, 23.178], [10.264, 0.018, 19.566], [7.09, 7.22, 21.793], [6.948, 5.455, 18.346], [1.839, 0.219, 21.786], [9.618, 0.22, 21.6], [9.578, 1.97, 23.555], [6.765, 8.97, 23.606], [1.837, 3.722, 21.781], [2.954, 8.968, 22.07], [4.323, 8.971, 23.543], [4.214, 0.066, 19.213], [4.785, 2.257, 15.942], [0.374, 0.218, 23.181], [9.618, 3.722, 21.601], [5.616, 7.219, 23.179], [5.866, 3.494, 18.202], [0.374, 3.719, 23.182], [0.422, 1.994, 19.555], [0.372, 7.217, 23.185], [3.187, 8.899, 19.972], [1.52, 5.465, 23.605], [8.635, 8.999, 19.996], [1.521, 1.972, 23.598], [3.249, 1.815, 14.613], [3.416, 1.961, 19.91], [7.423, 2.074, 18.13], [2.957, 5.47, 22.073], [8.206, 8.97, 22.082], [4.324, 1.971, 23.542], [9.74, 3.721, 19.478], [6.765, 1.97, 23.602], [0.477, 8.565, 19.136], [8.298, 2.282, 19.982], [8.208, 1.97, 22.081], [9.702, 7.067, 19.491], [2.955, 1.971, 22.068], [6.62, 1.353, 16.486], [0.48, 3.756, 17.71], [9.619, 7.217, 21.6], [2.785, 7.107, 17.846], [1.758, 5.41, 18.178], [7.276, 9.412, 18.538], [4.366, 7.218, 21.59], [2.99, 3.808, 18.062], [5.537, 8.928, 14.644], [0.676, 2.355, 13.98], [1.865, 5.151, 15.968], [7.031, 0.046, 14.726], [4.852, 1.601, 12.416], [8.583, 5.926, 15.511], [3.93, 6.457, 14.675], [1.839, 2.052, 17.96], [6.485, 6.601, 13.606], [5.753, 1.768, 14.284], [3.478, 8.87, 12.93], [8.096, 7.285, 18.178], [3.765, 1.323, 17.438], [4.603, 7.923, 16.015], [8.379, 3.955, 17.883], [8.343, 6.08, 13.376], [5.159, 7.689, 12.66], [9.43, 0.419, 14.546], [1.823, 8.905, 17.45], [10.189, 4.7, 15.881], [2.681, 4.192, 13.704], [2.602, 8.539, 15.441]]}, "notes_on_the_results": {"known_limit": "Where our DFT code holds a lanthanide's 4f shell in the core, it uses pslibrary's PAW files with an added f projector. That projector was set by agreement with VASP, so a repeat in VASP isn't wholly independent. "}, "run_times": ["melt and quench of 2 cells with the learned potential PET-MAD, 64 runs (167 atoms): 2,020 to 5,222 s each on 4 vCPUs (AMD EPYC, Intel Xeon).", "r²SCAN relaxation in our DFT code, 128 runs (167 atoms): 122 to 805 s each on 16 vCPUs (AMD EPYC, Intel Xeon).", "HSE06 single point in our DFT code, 4 runs (167 atoms): 458 to 646 s each on 16 vCPUs (AMD EPYC)."]}